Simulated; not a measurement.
{"formula": "SmPd3S4", "space_group": "Pm-3n", "property": "Bader charges", "method": {"name": "r²SCAN, with Bader's analysis of the density", "program": "our DFT code", "known_error": "In our tests on ten compounds of lanthanides with 4f in the core, our DFT code's charge on the lanthanide was 0.03 to 0.08 e higher than VASP's, and no other element's differed by more."}, "notes": ["A Bader charge is not an oxidation state: in a salt it's usually smaller, and in an alloy it also counts how the atoms share the space.", "Our own script averages the atoms' charges, and gives any maximum of the density on a bond between two like atoms of a non-metal or metalloid to those atoms.", "Electrons between the atoms, as in an electride, count as an atom's unless the density has a maximum there.", "The remaining notes are on the crystal's structure and ground state.", "Sm is calculated as trivalent, with its 4f electrons held in the core, so their moment and levels are left out. Its PAW file is pslibrary's, regenerated with an added f projector that was set by agreement with VASP."], "values": {"mean_charges_e": {"Sm": 1.99, "Pd": 0.3, "S": -0.72}, "mean_basin_volumes_Å3": {"Sm": 16.9, "Pd": 18.3, "S": 19.8}}, "structure": {"cell": {"a": 6.706}, "sites": [["Sm", "2a", 0, 0, 0], ["Pd", "6c", 0.25, 0, 0.5], ["S", "8e", 0.25, 0.25, 0.25]], "relaxed_in": "r²SCAN", "starting_structure": "a calculated one from the Materials Project"}, "ground_state": {"method": "r²SCAN", "program": "our DFT code", "energy_above_hull_meV_per_atom": 0, "magnetic_order_without_4f_moments": "none"}, "run_times": {"this_property": ["Our DFT code, r²SCAN single point with Bader charges (16 atoms, 500 k-points): 44 s on 4 vCPUs (AMD EPYC)."]}}